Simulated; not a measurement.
{"formula": "Ga3AlP4", "space_group": "P-43m", "property": "point defect", "of": {"defect": "Ho on Ga's site"}, "method": {"name": "HSE06 supercell at one k-point, with the atoms relaxed from where r²SCAN left them after a search in PBEsol, and corrected for its size, with r²SCAN's changes of energy in a larger supercell of 96 atoms, with the 4f electrons of Ho held in the core, as many as Ho³⁺ has", "program": "VASP 6.6.1, with our DFT code for the band gap and the permittivities, and pydefect 0.10.1 for the correction", "known_error": "This sort of defect wasn't checked systematically, but donors' levels deeper than 0.1 eV were 0.3 eV from measured ones on average, and anion vacancies' 0.5 eV; any level at which the 4f shell of Ho gains or loses an electron is missing, and so is any charge that needs one; those tests had no larger supercell and no relaxation in the hybrid."}, "notes": ["The 4f electrons of Ho are held in the core, so any band edge, level or trapping that they would bring is left out.", "An electron that might trap itself beside it wasn't sought. Only the nearest neighbours are listed, so longer bonds may be left out.", "The remaining notes are on the crystal's structure and ground state.", "The gap in r²SCAN is typically 20 to 30% too narrow, by our tests."], "structure": {"cell": {"a": 5.46}, "sites": [["Ga", "3c", 0, 0.5, 0.5], ["Al", "1a", 0, 0, 0], ["P", "4e", 0.25, 0.25, 0.25]], "relaxed_in": "r²SCAN", "starting_structure": "an ordered model of a disordered alloy, made by putting other elements into a structure from the Materials Project or the Crystallography Open Database and relaxing it with the learned potential PET-OMat"}, "values": {"host_band_gap_eV": 2.29, "stable_charges": [0], "transition_levels": []}, "ground_state": {"method": "r²SCAN", "program": "our DFT code", "energy_above_hull_meV_per_atom": 3, "magnetic_order": "none"}, "notes_on_the_results": {"notes": ["Charges from +2 to −2 were calculated, in a supercell of 48 atoms whose images lie 9.5 Å apart. There, at one mean-value k-point, away from Γ, VASP relaxed 15 defect structures with PBEsol, and then, with r²SCAN, the best at each charge that the defect held. A relaxation stops, often at its first step in the second functional, once it is predicted to gain under 4 meV more in the first or 8 meV in the second, and that gain is counted. One that runs out of steps may have up to 50 meV left. The size correction (after Kumagai and Oba) uses a static permittivity of 10.9.", "VASP then relaxed the perfect cell and five of the defect's structures in HSE06, on the same lattice. The perfect cell's atoms hardly moved. The valence-band top is the perfect cell's highest level, moved by r²SCAN's step from its k-point to the true top, and the gap of 2.3 eV is HSE06's by our DFT code.", "With r²SCAN, VASP also relaxed the states that are stable or nearly so in a larger supercell, of 96 atoms whose images lie 13.4 Å apart, and corrected them likewise. That changed their energies by +0.05 eV at 0 and +0.07 eV at −1. HSE06 wasn't run in that cell, and its energies at those charges are given the same changes.", "The defect is neutral at every Fermi level, with no level found in the gap. No positive state was found to be stable in the gap (though the crossing (+1/0) lies only 0.32 eV inside the valence band). No negative state was found to be stable in the gap (though the crossing (0/−1) lies only 0.23 eV inside the conduction band).", "Counting from the valence-band top, the study from r²SCAN's energies, in the same gap, has no level in the gap.", "At a charge of 0, it has 4 P at 2.61 Å, where Ga had 4 P at 2.36 Å.", "The defect's own relaxation in HSE06 gained 0.01 eV at +2, 0.02 eV at +1, 0.01 eV at 0, 0.00 eV at −1 and 0.01 eV at −2."]}, "run_times": {"this_property": ["Our DFT code, r²SCAN single point (8 atoms, 54 k-points): 4 s on 4 vCPUs (AMD EPYC).", "Our DFT code, HSE06 single point with band energies (8 atoms, 54 k-points, bands at 2 k-points): 17 s on 16 vCPUs (AMD EPYC).", "Our DFT code, r²SCAN single point with band energies (8 atoms, 108 k-points, bands at 4 k-points): 5 s on 4 vCPUs (AMD EPYC).", "Our DFT code, r²SCAN DFPT Γ-point phonons, permittivity and Born charges with their ground state (8 atoms, 5×5×5 k-mesh, 5×5×5 k-mesh for the density and further k-points of its own for the field's response): 19 s on 16 vCPUs (AMD EPYC).", "pydefect, finite-size charge corrections, 24 runs: 2 to 4 s each on 4 vCPUs, summing to 55 s.", "Its runs, timed or not, include those on the perfect crystal, and the semilocal search for the defect's structures."]}}